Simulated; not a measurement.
{"formula": "SrBiO3", "space_group": "R-3", "property": "effective masses", "method": {"name": "r²SCAN without spin–orbit coupling or phonons, as the bare bands' conductivity masses, averaged over each edge's carriers at 300 K", "program": "The DFT code and BoltzTraP2 26.3.1", "known_error": "In our tests against HSE06 with spin–orbit coupling, r²SCAN's mean masses were 8% off for the electrons of 12 semiconductors and 13% off for the holes of nine, which were mostly too light."}, "notes": ["A carrier's mass is the harmonic mean over directions.", "The distance to the next band is the least at one k-point, among the states within 0.1 eV of the edge.", "Spin–orbit coupling on its heavy atoms can change the masses markedly.", "Coordinates of k are in the reciprocal axes of the conventional cell."], "caution": "Some of these results are doubtful; see the notes after them.", "values": {"electron_mass_mₑ": 0.37, "electron_masses_by_direction_mₑ": {"in the ab plane": 0.34, "along c": 0.48}, "electron_density_of_states_mass_mₑ": 0.84, "effective_density_of_conduction_states_at_300_K_per_cm3": 1.9e+19, "conduction_bottom_at": "zone-boundary point k = (0.5, 0, 0.5)", "distance_to_the_next_conduction_band_eV": 3.41, "hole_mass_mₑ": 0.97, "hole_masses_by_direction_mₑ": {"in the ab plane": 0.93, "along c": 1.1}, "hole_density_of_states_mass_mₑ": 6.5, "effective_density_of_valence_states_at_300_K_per_cm3": 4.2e+20, "valence_top_at": "near k = (0.72, −0.49, 0.59)", "distance_to_the_next_valence_band_eV": 1.39}, "structure": {"cell": {"a": 6.104, "c": 14.571}, "sites": [["Sr", "6c", 0, 0, 0.2382], ["Bi", "3a", 0, 0, 0], ["Bi", "3b", 0, 0, 0.5], ["O", "18f", 0.0258, 0.4198, 0.7513]], "relaxed_in": "r²SCAN", "starting_structure": "a guess, made by putting other elements into another crystal's structure, and relaxing or resizing it with learned potentials"}, "ground_state": {"method": "r²SCAN", "program": "dft", "energy_above_hull_meV_per_atom": 23, "magnetic_order": "none"}, "notes_on_the_results": {"notes": ["The valence band comes within 0.02 eV of its top at a point near k = (0.67, −0.5, 0.67) too.", "HSE06 puts the valence top at zone-boundary point k = (0, 0.5, 1), so the holes' masses may differ from these.", "The remaining notes are on the crystal's structure and ground state.", "The crystal lies 23 meV per atom above another structure of this formula, a measured one (COD 1008815) in space group P2_1/c.", "At its size, the gap in r²SCAN is typically 20 to 40% too narrow, by our tests, and can be under half the real one."]}, "run_times": {"this_property": ["r²SCAN single point with band energies, 3 runs (10 atoms, 5×5×5 k-mesh): from 8 s (bands at 1 k-point) to 11 s (bands at 83 k-points) on 4 vCPUs (AMD EPYC), summing to 30 s.", "r²SCAN single point with band energies, 4 runs (10 atoms, 5×5×5 k-mesh): from 8 s (bands at 267 k-points) to 16 s (bands at 320 k-points) on 16 vCPUs (AMD EPYC), summing to 45 s.", "BoltzTraP2, band interpolation and Boltzmann transport (10 atoms, 2 bands, 646 irreducible k-points): 29 s on 4 vCPUs (AMD EPYC).", "Together these used 16 vCPU-minutes."]}}